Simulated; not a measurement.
{"formula": "WPd2Cu", "space_group": "P4/mmm", "property": "Bader charges", "method": {"name": "r²SCAN, with Bader's analysis of the density", "program": "our DFT code", "known_error": "In our tests on over 100 crystals, our DFT code's and VASP's mean charges of an element differed by 0.01 e in the median, and by about 0.3 e at most, in perchlorates, where our DFT code's match a calculation with all the electrons."}, "notes": ["A Bader charge is not an oxidation state: in a salt it's usually smaller, and in an alloy it also counts how the atoms share the space.", "Our own script averages the atoms' charges, and gives any maximum of the density on a bond between two like atoms of a non-metal or metalloid to those atoms.", "Electrons between the atoms, as in an electride, count as an atom's unless the density has a maximum there.", "The values leave out spin–orbit coupling."], "values": {"mean_charges_e": {"W": 0.75, "Pd": -0.45, "Cu": 0.16}, "mean_basin_volumes_Å3": {"W": 14.2, "Pd": 15.4, "Cu": 11.5}}, "structure": {"cell": {"a": 2.751, "c": 7.476}, "sites": [["W", "1a", 0, 0, 0], ["Pd", "2h", 0.5, 0.5, 0.2601], ["Cu", "1b", 0, 0, 0.5]], "relaxed_in": "r²SCAN", "starting_structure": "a calculated one from the Alexandria database"}, "ground_state": {"method": "r²SCAN", "program": "our DFT code", "energy_above_hull_meV_per_atom": 60, "magnetic_order": "none"}, "run_times": {"this_property": ["Our DFT code, r²SCAN single point with Bader charges (4 atoms, 3,468 k-points): 23 s on 4 vCPUs (AMD EPYC)."]}}